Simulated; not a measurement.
{"formula": "Al4B6O15", "space_group": "R3", "property": "point defect", "of": {"defect": "interstitial Al"}, "method": {"name": "HSE06 supercell at one k-point, with the atoms held where r²SCAN left them after a search in PBEsol, and corrected for its size", "program": "VASP 6.6.1, with our DFT code for the band gap and the permittivities, and pydefect 0.10.1 for the correction", "known_error": "This sort of defect wasn't checked systematically, but donors' levels deeper than 0.1 eV were 0.3 eV from measured ones on average, and anion vacancies' 0.5 eV."}, "notes": ["Charges from +3 to −3 were calculated, in a supercell of 100 atoms whose images lie 10.9 Å apart. There, at one mean-value k-point, away from Γ, VASP relaxed 16 defect structures with PBEsol, and then, with r²SCAN, the best at each charge that the defect held. A relaxation stops, often at its first step in the second functional, once it is predicted to gain under 4 meV more in the first or 8 meV in the second, and that gain is counted. One that runs out of steps may have up to 50 meV left. The size correction (after Kumagai and Oba) uses a static permittivity of 5.2 to 6.0 by axis.", "Each charge's spin was chosen at a k-point that splits degenerate levels, and in PBEsol unless another came close there, so a higher one may be the true one. Only its likeliest places were calculated, so a lower one may have been missed. Only the nearest neighbours are listed, so longer bonds may be left out.", "The remaining notes are on the crystal's structure and ground state.", "The gap in r²SCAN is typically 20 to 30% too narrow, by our tests."], "caution": "Some of these results are doubtful; see the notes after them.", "structure": {"cell": {"a": 11.44, "c": 6.48}, "sites": [["Al", "3a", 0, 0, 0], ["Al", "9b", 0.0243, 0.7675, 0.0578], ["B", "9b", 0.185, 0.0422, 0.3136], ["B", "9b", 0.1968, 0.1356, 0.6579], ["O", "9b", 0.0578, 0.155, 0.1805], ["O", "9b", 0.0702, 0.6844, 0.2594], ["O", "9b", 0.1549, 0.1176, 0.8594], ["O", "9b", 0.1622, 0.0274, 0.5254], ["O", "9b", 0.1748, 0.7979, 0.8999]], "relaxed_in": "r²SCAN", "starting_structure": "a calculated one from the Materials Project"}, "values": {"host_band_gap_eV": 7.76, "stable_charges": [3, 1, -1, -2, -3], "transition_levels": [{"charges": "+3/+1", "above_valence_band_eV": 3.29, "below_conduction_band_eV": 4.47}, {"charges": "+1/-1", "above_valence_band_eV": 4.96, "below_conduction_band_eV": 2.8}, {"charges": "-1/-2", "above_valence_band_eV": 6.9, "below_conduction_band_eV": 0.86}, {"charges": "-2/-3", "above_valence_band_eV": 7.09, "below_conduction_band_eV": 0.67}]}, "ground_state": {"method": "r²SCAN", "program": "our DFT code", "energy_above_hull_meV_per_atom": 0, "magnetic_order": "none"}, "notes_on_the_results": {"notes": ["VASP then ran HSE06 on seven of the defect's structures and on the perfect cell, with the atoms held. Those are the states that were stable in r²SCAN or might become so, and the hybrid hasn't tested any other charge. The valence-band top is the perfect cell's highest level, moved by r²SCAN's step from its k-point to the true top, and the gap of 7.8 eV is HSE06's by our DFT code.", "As the Fermi level rises through the gap, the defect's charge goes from +3 to +1, then −1, then −2, then −3. (+3/+1) lies 3.29 eV above the valence-band top and 4.47 eV below the conduction-band bottom. It takes more than one electron at once (negative U), and there the charge +2 lies 0.11 eV higher. (+1/−1) lies 4.96 eV above the valence-band top and 2.80 eV below the conduction-band bottom. It takes more than one electron at once (negative U), and there the charge 0 lies 0.20 eV higher. (−1/−2) lies 6.90 eV above the valence-band top and 0.86 eV below the conduction-band bottom. (−2/−3) lies 7.09 eV above the valence-band top and 0.67 eV below the conduction-band bottom.", "Counting from the valence-band top, the study from r²SCAN's energies, in the same gap, has (+3/+1) at 3.37 eV; (+1/−1) at 4.94 eV; (−1/−2) at 6.93 eV; (−2/−3) at 7.20 eV.", "At a charge of +3, it has 5 O at 1.81 to 2.15 Å, and 2 O atoms have moved 0.7 Å towards it. At a charge of +1, it has 3 O at 1.95 to 2.12 Å and 1 B at 2.31 Å. At a charge of −1, it has 1 O at 1.80 Å and 2 B at 2.09 to 2.12 Å, and one B atom has moved 0.8 Å off its site. At a charge of −2, with one unpaired electron and 77% of the atoms' spin on two B, one Al and one O, it has 1 O at 1.91 Å and 2 B at 2.09 to 2.17 Å, and one B atom has moved 0.8 Å off its site. At a charge of −3, it has 1 O at 1.98 Å and 3 B at 2.08 to 2.18 Å, and one B atom has moved 0.8 Å off its site.", "The charge −2 is stable by only 0.09 eV, which is within this method's error, so it may not be stable at all. In the study in r²SCAN, the last electron at a charge of −2 and −3 is bound hardly more deeply, if at all, than one that traps itself in the perfect crystal, which gains 1.02 eV with its self-interaction avoided. So it may belong or pass to the host, and those charges may not be stable. HSE06 often makes so wide a gap too narrow, by a few tenths of an eV or, in the widest, by over 2 eV, so levels may lie further from one edge or both than is given, and one just inside the true gap may be missed."]}, "run_times": {"this_property": ["Our DFT code, r²SCAN single point (25 atoms, 54 k-points): 15 s on 4 vCPUs (AMD EPYC).", "Our DFT code, HSE06 single point (25 atoms, 3×3×3 k-mesh): 25 s on 16 vCPUs (AMD EPYC).", "Our DFT code, r²SCAN single point with band energies (25 atoms, 80 k-points, bands at 4 k-points): 16 s on 4 vCPUs (AMD EPYC).", "Our DFT code, r²SCAN DFPT Γ-point phonons, permittivity and Born charges with their ground state (25 atoms, 54 k-points, further k-points of its own for the field's response): 46 s on 16 vCPUs (AMD EPYC).", "pydefect, finite-size charge corrections, 27 runs: 2 to 3 s each on 4 vCPUs, summing to 61 s.", "Its runs, timed or not, include those on the perfect crystal, and the semilocal search for the defect's structures."]}}